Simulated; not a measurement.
{"formula": "TlPbMnBr5", "space_group": "C2/c", "property": "effective masses", "method": {"name": "r²SCAN+U+rVV10 without spin–orbit coupling or phonons, as the bare bands' conductivity masses, averaged over each edge's carriers at 300 K", "program": "The DFT code and BoltzTraP2 26.3.1", "known_error": "We have no test on magnets, whose masses depend strongly on the functional and the U."}, "notes": ["A carrier's mass is the harmonic mean over directions.", "The distance to the next band is the least at one k-point, among the states within 0.1 eV of the edge.", "Spin–orbit coupling on its heavy atoms can change the masses markedly.", "The moments are held in their order, which a real crystal may have lost at 300 K. Another order, even of nearly the same energy, can halve or double a heavy mass.", "These masses can depend strongly on the U, and with the same U two codes differed by a quarter in one of our tests. Real carriers in such a crystal may hop as small polarons, which are left out.", "Coordinates of k are in the reciprocal axes of the conventional cell.", "The remaining notes are on the crystal's structure and ground state.", "In our tests on five chlorides and bromides, the gap in r²SCAN with a U was up to 1.5 eV too narrow.", "With spin–orbit coupling a gap in r²SCAN+U+rVV10 is usually too narrow, so it needn't be nearer the real one than the gap without.", "r²SCAN+U+rVV10 can choose the wrong magnetic order, or give one to a crystal that really has none."], "structure": {"cell": {"a": 9.384, "b": 12.822, "c": 10.199, "beta": 112.67}, "sites": [["Tl", "4e", 0, 0.3587, 0.25], ["Pb", "4a", 0, 0, 0], ["Mn", "4e", 0, 0.6811, 0.25], ["Br", "4e", 0, 0.1105, 0.25], ["Br", "8f", 0.1358, 0.2097, 0.63], ["Br", "8f", 0.1718, 0.4297, 0.956]], "relaxed_in": "r²SCAN+U+rVV10 (U = 1.7 eV on Mn)", "starting_structure": "a calculated one from the Alexandria database"}, "values": {"electron_mass_mₑ": 1.0, "electron_masses_by_direction_mₑ": {"along b": 0.75, "at 12° from [101]": 0.84, "at 7° from [10−1]": 2.1}, "electron_density_of_states_mass_mₑ": 1.7, "effective_density_of_conduction_states_at_300_K_per_cm3": 5.7e+19, "conduction_bottom_at": "zone-boundary point k = (0.5, 0.5, −0.5)", "distance_to_the_next_conduction_band_of_its_spin_eV": 0.13, "hole_mass_mₑ": 2.9, "hole_masses_by_direction_mₑ": {"at 5° from c": 1.3, "along b": 6.2, "at 5° from the normal to the bc plane": 9.9}, "hole_density_of_states_mass_mₑ": 5.8, "effective_density_of_valence_states_at_300_K_per_cm3": 3.5e+20, "valence_top_at": "near k = (0.17, 1, 0.08)", "distance_to_the_next_valence_band_of_its_spin_eV": 0.08}, "ground_state": {"method": "r²SCAN+U+rVV10", "program": "dft", "energy_above_hull_meV_per_atom": 86, "magnetic_order": "antiferromagnetic"}, "run_times": {"this_property": ["r²SCAN+U+rVV10 single point with band energies, 6 runs (16 atoms, 84 k-points, spin-polarised): from 43 s (bands at 1 k-point) to 6.9 min (bands at 320 k-points) on 16 vCPUs (Intel Xeon), summing to 22 min.", "BoltzTraP2, band interpolation and Boltzmann transport (16 atoms, 12 bands, 493 irreducible k-points): 5 s on 4 vCPUs (Intel Xeon).", "Together these used 5.9 vCPU-hours."]}}